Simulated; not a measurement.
{"material": "amorphous SiO₂/largely crystalline HfO₂ with an oxide layer of Nb, at 3.6×10¹⁴ cations/cm²", "family": "thinner and thicker dipole layers between amorphous silica and largely crystalline hafnia", "design": {"dopant": "Nb", "codopant": null, "share": 50, "cations": 4}, "added_cations_1e14_per_cm2": {"Nb": 3.63}, "method": "Learned potentials made this structure. NEP89 quenched the two films, and PET-MAD relaxed them, and then, with every mass set to 25 u, melted the middle of the stack at 5000 K, held it at 3200 K for 4.5 ps, cooled it to 1400 K in 9 ps and then to 100 K, and relaxed it. r²SCAN at 500 eV (PAW, Γ point, dipole correction) then relaxed it for up to 12 steps, towards 0.12 eV/Å. Atoms tagged 0 stayed where the potentials put them, and those tagged 2 moved as one body. The undoped stacks' and crystalline oxides' values were calculated beforehand in the DFT code, with the same PAW files. A threshold shift is the vacuum step of a blank, which is the same stack with a layer of HfO₂, less this stack's. The blank's layer has as many cations as this one. What HSE06 adds to the blank is taken from a blank with eight. No cell was tested for whether bonds still join the silica to the hafnia.", "check_against_measurements": "At this dose the method failed its check. With La, Al and Y, mean shifts from the blank were 0.165 V off, where predicting no shift gives 0.166, though the three came out in the measured order. From the stack with no layer, which wasn't the check's zero, they were 0.05 V off. The measured values were interpolated or scaled from other doses, and the other elements and quantities are unchecked at this one. No measured shift was compared for Nb.", "limits": "There is no silicon channel, gate metal or fixed charge, and the layer was put at the interface by hand. The potentials have no explicit long-range electrostatics. PET-MAD's energies favour large dipoles more than r²SCAN's do, so it probably exaggerates differences between layers. The slab's free faces can set its gap. The melt's height is fixed by an assumed volume for each oxide, which the added thickness mostly repeats.", "note": "This is one small glass. Its step scatters from glass to glass by 0.6 to 1.2 V, depending on the layer, so only the mean of many is a prediction. A state's shares are as the DFT code divides it among the atoms, and another division would give other shares.", "zero_of_the_shifts": "The blank only adds HfO₂ to HfO₂, which should shift nothing, yet its vacuum step lies 0.21 ± 0.05 V from that of the stack with no layer, for an unknown cause. So the zero of these shifts is unsure by about that much, and those from the blank were mostly more negative than the measured ones.", "threshold_shift_of_all_cells_V": {"mean": -0.245, "standard_error": 0.067, "cells": 128, "mean_from_the_stack_with_no_layer": -0.032}, "r2SCAN": {"vacuum_step_hafnia_less_silica_eV": -0.795, "slab_gap_eV": 3.267, "highest_filled_state_shares": {"Si": 0.0, "O": 0.95, "Hf": 0.05, "Nb": 0.0}, "lowest_empty_state_shares": {"Si": 0.0, "O": 0.33, "Hf": 0.1, "Nb": 0.57}, "threshold_shift_V": -0.465, "largest_force_left_eV_per_angstrom": 0.708, "dopants": {"Nb": {"effective_coordination_number": 4.77, "oxygen_bond_angstrom": 1.935, "share_of_its_oxygens_on_Si": 0.18, "share_of_its_oxygens_on_Hf": 0.86}}, "Si_O_Si_bridges": 44, "oxygens_on_one_Si": 8, "O_O_bonds": 0}, "structure_from_the_learned_potentials": {"cell_angstrom": [10.5, 10.5, 28.0], "elements": "Si O Si O O O O O O Si O O O O Si Si O Si O Si O O O O Si O Si Si O O Si O O Si Si Si O O O Si O Si O O O Si Si Si Si O O O O O O O O O O O Si Si O O Si O O Si O O O O O O O Hf Hf O O Hf O O O Hf O O Hf O Hf O O Hf O Hf O O Hf Hf O O Hf O O Hf O O O O Hf Hf Hf O O O O O Hf O Hf O O O O O O O O Hf Hf O O O Hf Hf Hf O O O O O O Hf Hf O O Nb O Nb O O O O Nb Nb O O O O", "tags": "00010100001101010001111001111001111101100101001000011001000111011110001111212111112121212121211111221211212122221112212222211211122122121222122211111111111111", "positions_angstrom": [[9.522, 5.212, 6.345], [1.116, 10.161, 7.555], [8.882, 2.516, 6.338], [2.554, 9.806, 11.658], [2.77, 6.05, 5.512], [5.844, 4.667, 12.213], [8.828, 3.955, 5.561], [6.67, 3.954, 8.911], [2.35, 8.626, 5.63], [1.227, 9.735, 5.965], [0.59, 6.286, 12.528], [10.377, 8.713, 12.512], [7.623, 1.512, 6.071], [4.214, 8.412, 9.912], [9.323, 7.994, 6.284], [3.338, 4.444, 9.095], [2.025, 3.406, 5.25], [4.542, 7.228, 8.795], [2.175, 1.933, 7.3], [2.156, 0.669, 12.496], [8.619, 1.292, 10.463], [0.81, 1.811, 9.467], [2.422, 1.972, 11.551], [5.944, 7.46, 7.976], [6.15, 8.318, 6.596], [0.678, 0.802, 13.204], [10.004, 7.288, 11.838], [0.064, 8.266, 9.214], [2.899, 0.206, 9.259], [8.635, 5.38, 7.712], [1.447, 2.0, 5.843], [7.496, 9.227, 10.545], [6.017, 2.333, 10.848], [7.336, 8.326, 11.968], [9.019, 2.767, 11.111], [1.361, 2.796, 10.658], [1.71, 0.561, 5.122], [4.197, 3.11, 9.271], [5.555, 5.962, 14.514], [3.375, 7.465, 6.08], [9.518, 6.581, 5.502], [6.376, 3.127, 12.22], [7.717, 8.217, 6.177], [4.236, 5.769, 9.458], [3.365, 7.484, 7.706], [2.111, 4.739, 6.226], [2.859, 9.317, 10.107], [8.258, 4.146, 8.687], [6.875, 0.624, 7.237], [3.033, 4.495, 7.521], [9.944, 7.774, 7.79], [10.18, 1.082, 17.062], [8.014, 3.087, 12.333], [5.924, 9.937, 6.689], [8.842, 2.826, 7.936], [9.928, 9.685, 9.678], [4.935, 7.755, 5.625], [0.576, 4.932, 6.724], [10.242, 9.147, 5.596], [1.644, 8.397, 9.551], [8.448, 10.322, 9.719], [5.732, 2.699, 9.304], [5.98, 1.523, 8.229], [10.113, 7.109, 10.243], [5.374, 6.079, 12.921], [8.915, 4.07, 10.133], [8.422, 7.093, 12.112], [1.67, 0.915, 8.453], [10.326, 1.927, 5.966], [8.086, 10.448, 8.082], [2.027, 4.162, 10.05], [2.3, 8.096, 14.628], [4.445, 3.506, 15.257], [7.379, 3.714, 15.511], [1.611, 4.489, 22.873], [0.299, 1.689, 15.242], [8.616, 5.934, 21.343], [7.534, 8.846, 18.255], [5.975, 7.441, 12.194], [10.466, 7.028, 18.609], [5.312, 0.973, 15.784], [7.312, 5.799, 16.988], [6.859, 2.099, 20.867], [10.444, 2.084, 18.788], [1.604, 2.046, 22.81], [1.936, 5.238, 14.704], [3.36, 3.342, 22.449], [1.615, 6.123, 19.269], [6.861, 3.349, 22.454], [8.637, 6.308, 19.193], [5.114, 9.74, 22.87], [5.366, 5.067, 16.328], [10.358, 7.341, 20.852], [3.448, 6.776, 18.422], [8.648, 0.838, 19.214], [1.565, 0.826, 19.209], [7.029, 1.831, 15.041], [1.733, 8.948, 16.412], [6.864, 10.068, 21.056], [8.617, 9.746, 22.868], [6.802, 2.05, 18.664], [3.364, 4.813, 21.058], [10.079, 5.706, 17.055], [3.332, 0.227, 18.563], [10.36, 10.068, 21.046], [5.15, 6.076, 19.337], [3.359, 2.092, 20.862], [8.661, 3.31, 18.343], [5.114, 0.683, 21.348], [10.364, 8.595, 22.436], [1.612, 0.68, 21.335], [10.352, 2.095, 20.856], [0.516, 10.034, 15.289], [1.685, 7.0, 16.996], [3.017, 8.817, 18.25], [8.612, 2.053, 22.819], [5.114, 5.931, 21.346], [10.058, 3.579, 15.747], [3.365, 8.594, 22.44], [6.874, 7.347, 20.861], [3.367, 7.34, 20.857], [3.366, 10.064, 21.049], [5.108, 4.492, 22.878], [5.959, 3.514, 17.745], [10.447, 8.886, 17.781], [1.613, 7.298, 22.805], [5.117, 7.047, 17.171], [1.485, 4.706, 16.656], [6.781, 7.011, 18.571], [8.623, 7.303, 22.818], [6.863, 4.819, 21.064], [8.592, 9.358, 15.705], [8.612, 0.687, 21.341], [1.613, 5.926, 21.339], [9.477, 9.859, 13.855], [5.107, 2.049, 22.823], [5.174, 0.826, 19.111], [5.119, 7.299, 22.816], [8.613, 4.497, 22.874], [10.362, 4.813, 21.054], [2.886, 0.339, 16.633], [6.869, 8.596, 22.446], [10.359, 3.343, 22.445], [1.615, 9.74, 22.86], [0.053, 2.961, 11.598], [3.768, 1.815, 15.247], [1.017, 3.561, 18.2], [2.158, 6.587, 13.563], [1.99, 2.679, 15.723], [7.488, 1.049, 16.984], [3.424, 5.067, 17.219], [5.894, 2.198, 13.443], [8.65, 4.387, 16.825], [8.697, 10.011, 17.395], [3.221, 0.877, 13.716], [3.743, 6.252, 12.625], [7.664, 9.419, 13.113], [8.881, 1.264, 14.438]]}, "structure_after_r2SCAN": {"cell_angstrom": [10.5, 10.5, 28.0], "elements": "Si O Si O O O O O O Si O O O O Si Si O Si O Si O O O O Si O Si Si O O Si O O Si Si Si O O O Si O Si O O O Si Si Si Si O O O O O O O O O O O Si Si O O Si O O Si O O O O O O O Hf Hf O O Hf O O O Hf O O Hf O Hf O O Hf O Hf O O Hf Hf O O Hf O O Hf O O O O Hf Hf Hf O O O O O Hf O Hf O O O O O O O O Hf Hf O O O Hf Hf Hf O O O O O O Hf Hf O O Nb O Nb O O O O Nb Nb O O O O", "tags": "00010100001101010001111001111001111101100101001000011001000111011110001111212111112121212121211111221211212122221112212222211211122122121222122211111111111111", "positions_angstrom": [[9.522, 5.212, 6.345], [1.116, 10.161, 7.555], [8.882, 2.516, 6.338], [2.728, 9.795, 11.575], [2.77, 6.05, 5.512], [6.031, 4.672, 12.06], [8.828, 3.955, 5.561], [6.67, 3.954, 8.911], [2.35, 8.626, 5.63], [1.227, 9.735, 5.965], [0.755, 5.978, 12.438], [10.791, 8.428, 12.541], [7.623, 1.512, 6.071], [4.286, 8.429, 9.877], [9.323, 7.994, 6.284], [3.34, 4.442, 9.095], [2.025, 3.406, 5.25], [4.542, 7.228, 8.795], [2.175, 1.933, 7.3], [2.434, 0.653, 12.424], [8.664, 1.242, 10.44], [0.832, 1.783, 9.495], [2.551, 2.004, 11.506], [5.944, 7.46, 7.976], [6.15, 8.318, 6.596], [0.954, 0.709, 13.102], [10.245, 7.085, 11.8], [0.13, 8.229, 9.201], [2.95, 0.222, 9.19], [8.635, 5.38, 7.712], [1.447, 2.0, 5.843], [7.572, 9.166, 10.517], [6.038, 2.291, 10.858], [7.593, 8.288, 11.956], [9.06, 2.696, 11.115], [1.407, 2.777, 10.672], [1.71, 0.561, 5.122], [4.213, 3.119, 9.284], [5.817, 5.769, 14.416], [3.375, 7.465, 6.08], [9.518, 6.581, 5.502], [6.418, 3.1, 12.22], [7.717, 8.217, 6.177], [4.224, 5.776, 9.459], [3.365, 7.484, 7.706], [2.111, 4.739, 6.226], [2.936, 9.332, 10.033], [8.258, 4.146, 8.687], [6.875, 0.624, 7.237], [3.033, 4.495, 7.521], [9.944, 7.774, 7.79], [10.801, 0.903, 16.999], [8.052, 2.91, 12.375], [5.924, 9.937, 6.689], [8.842, 2.826, 7.936], [9.973, 9.63, 9.692], [4.935, 7.755, 5.625], [0.576, 4.932, 6.724], [10.242, 9.147, 5.596], [1.712, 8.419, 9.5], [8.494, 10.278, 9.701], [5.743, 2.693, 9.316], [5.98, 1.523, 8.229], [10.305, 7.0, 10.188], [5.589, 6.045, 12.844], [8.892, 4.008, 10.155], [8.647, 7.025, 12.054], [1.67, 0.915, 8.453], [10.326, 1.927, 5.966], [8.086, 10.448, 8.082], [2.022, 4.154, 10.033], [2.61, 7.969, 14.54], [5.136, 3.108, 15.892], [7.792, 3.681, 15.41], [2.326, 4.291, 22.768], [0.782, 1.613, 15.144], [9.331, 5.736, 21.238], [8.151, 8.764, 18.18], [6.219, 7.441, 12.249], [11.152, 6.82, 18.484], [5.914, 0.552, 15.38], [8.045, 5.862, 16.755], [7.574, 1.9, 20.762], [11.185, 1.915, 18.685], [2.319, 1.847, 22.705], [2.273, 5.199, 14.626], [4.075, 3.143, 22.344], [2.322, 5.93, 19.152], [7.576, 3.15, 22.348], [9.296, 6.116, 19.077], [5.829, 9.542, 22.764], [6.067, 5.02, 16.23], [11.073, 7.143, 20.747], [4.131, 6.712, 18.332], [9.298, 0.636, 19.098], [2.268, 0.59, 19.117], [7.514, 1.78, 14.919], [2.25, 8.881, 16.339], [7.579, 9.87, 20.951], [9.332, 9.548, 22.762], [7.627, 1.931, 18.64], [4.079, 4.614, 20.952], [10.773, 5.347, 17.108], [4.05, 0.158, 18.422], [11.076, 9.869, 20.941], [5.831, 5.942, 19.225], [4.074, 1.893, 20.756], [9.498, 3.131, 18.454], [5.829, 0.484, 21.242], [11.079, 8.397, 22.33], [2.327, 0.481, 21.23], [11.068, 1.897, 20.751], [1.023, 9.942, 15.188], [2.255, 6.947, 16.953], [3.731, 8.755, 18.078], [9.327, 1.855, 22.714], [5.829, 5.732, 21.241], [10.342, 3.303, 15.759], [4.08, 8.395, 22.334], [7.589, 7.148, 20.756], [4.083, 7.141, 20.752], [4.081, 9.866, 20.944], [5.823, 4.294, 22.772], [7.196, 3.687, 17.8], [10.994, 8.721, 17.66], [2.328, 7.1, 22.7], [5.818, 6.98, 17.098], [2.197, 4.518, 16.586], [7.472, 6.897, 18.469], [9.339, 7.104, 22.713], [7.578, 4.621, 20.959], [9.098, 9.208, 15.603], [9.327, 0.488, 21.236], [2.328, 5.728, 21.234], [9.934, 9.757, 13.781], [5.822, 1.85, 22.718], [5.894, 0.776, 18.972], [5.834, 7.101, 22.711], [9.328, 4.298, 22.769], [11.078, 4.615, 20.948], [3.498, 0.336, 16.504], [7.584, 8.398, 22.34], [11.074, 3.144, 22.34], [2.33, 9.542, 22.755], [0.09, 2.906, 11.61], [4.401, 1.587, 15.101], [1.918, 3.227, 18.037], [2.339, 6.521, 13.439], [2.49, 2.638, 15.372], [8.072, 1.032, 16.845], [4.087, 5.068, 17.094], [5.911, 2.332, 13.55], [9.087, 4.201, 16.905], [9.307, 9.892, 17.273], [3.549, 0.772, 13.577], [3.967, 6.231, 12.556], [8.092, 9.395, 13.019], [9.301, 1.155, 14.333]]}, "run_times": ["melt and quench of 2 cells with the learned potential PET-MAD, 64 runs (158 atoms): 1,985 to 5,702 s each on 4 vCPUs (AMD EPYC, Intel Xeon).", "r²SCAN relaxation, 128 runs (158 atoms): 85 to 743 s each on 16 vCPUs (AMD EPYC, Intel Xeon).", "HSE06 single point, 4 runs (158 atoms): 402 to 542 s each on 16 vCPUs (AMD EPYC)."]}